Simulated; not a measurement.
{"step": "C2H5* → C2H4* + H*", "face": "IrSi(011)", "about": "Part of a network of reactions for the thermal atomic layer deposition of IrSi on itself. The slab was cut from the crystal at rev-vdW-DF2's lattice (a = 5.556, b = 3.295, c = 6.265 Å), and is 7.4 Å thick, with its lowest 50% of atoms held and Si outermost. In rev-vdW-DF2 it had the lowest surface energy, by only 1 to 3%, of 38 endings of 9 low-index faces that aren't polar, each in its smallest cell, at chemical potentials midway between those of the film's equilibria with its two neighbouring solids. In rev-vdW-DF2's tests of this slab with Cl, CO and an adatom, a finer k-mesh than the energies' moved an energy of adsorption by up to 0.03 eV (1.6%), and more held layers by 0.07 eV (4.1%), where the percentages are of those energies' mean size.", "method": "Plane-wave PAW DFT in our DFT code. rev-vdW-DF2 made the structures and vibrations, from starts that learned potentials proposed, and r²SCAN+rVV10, optB88-vdW and RPBE are single points on those structures. optB88-vdW is close kin to rev-vdW-DF2, so their agreement shows little, and RPBE has no dispersion, so it binds large fragments too weakly. A star marks what is adsorbed. Each fragment is alone in its cell on a clean face, where a film that grows is crowded and rough. Energies are electronic, with no zero-point energy unless they say so. The slab is Ir48Si48, with its lowest 48 atoms held, in a cell of 1.57 nm² by 25 Å, with a dipole correction. Its k-mesh is 2×2 shifted for structures and 2×2 shifted for energies, which are extrapolated from a Gaussian smearing of 0.2 eV. Each energy had a search for lower electronic states. rev-vdW-DF2's also tested for a magnet, and the other methods have spin only where it found one. Wavenumbers are with the slab held still, so by the reduced mass the stretch of a bond to one of its atoms is too low, by up to about half where that atom is much the lighter. Reactants and products are each at their lowest found, and apart, from runs that aren't among those timed here. Atoms count as bonded within 1.22 times the sum of their covalent radii plus 0.1 Å, and hollows of different stacking aren't told apart.", "search": "The learned potential PET-MAD began 18 scans and 40 guesses with the bonds half made, and refined the lowest, which it also tried at 24 other places. Another learned potential climbed from 32 copies of the lowest tops. DFT tried 3 of the lowest paths, and a lower one may exist. Moves between sites and conformers are taken to be faster than the step. One calculator jumped between all these structures, which is the likely cause of any warning on its trajectory's energy.", "known_errors": ["Against 15 barriers of small molecules on Ru, Rh, Ir and NiAl, derived from measurements (three are those of functionals that match molecular beams, one of them RPBE), the mean absolute error was 0.41 eV (46% of the mean size) in rev-vdW-DF2, 0.50 (55%) in r²SCAN+rVV10, 0.35 (39%) in optB88-vdW and 0.16 (18%) in RPBE. On average rev-vdW-DF2 put the 7 from the gas 0.56 eV (77%) too low, the 5 splittings on the surface 0.29 eV (31%) too low and the 3 recombinations 0.28 eV (22%) too high. In rev-vdW-DF2, 29 differences between them of over 0.2 eV (0.87 on average) were 58% off, and 86% had the right sign. So rev-vdW-DF2 missed our pass mark (0.2 eV and 25%, with differences under 50% off and 85% right in sign). RPBE met it. Trends between faces are barely tested. No measured case had a halogen, a precursor or a large ligand, or was on Mo or a silicide.", "A random 162 steps were searched again on PET-MAD alone, about three times as hard and from another seed. In rev-vdW-DF2 its top was over 0.1 eV lower (about 14% of a typical barrier) in 24, and that much higher in 11. Only 10 of the lower ones were converged saddles that lead to the products, and those were at most 0.5 eV lower.", "As a test of the program alone, VASP made r²SCAN+rVV10 single points on the same structures for 1099 steps of smaller fragments without spin. Its barriers differed from our DFT code's by a mean 0.004 eV (0.6% of their mean size), and by at most 0.03."], "outcome": "The top is a saddle that was converged on DFT's forces, with a negative curvature along its mode. DFT relaxations from its two sides gave the structures before and after it. Those could stop at 0.05 eV/Å, so either may be a shelf and no true minimum.", "top_above_the_reactants_eV": {"rev-vdW-DF2": 1.3, "r²SCAN+rVV10": 1.37, "optB88-vdW": 1.36, "RPBE": 1.41, "range": "0.11 eV, 8% of their mean size (0.07 eV without RPBE)"}, "reaction_energy_eV": {"rev-vdW-DF2": 0.46, "r²SCAN+rVV10": 0.32, "optB88-vdW": 0.6, "RPBE": 0.73, "range": "0.41 eV, 78% of their mean size (0.28 eV without RPBE)", "signs": "agree"}, "rates": {"about": "By transition-state theory, at kT/h over the highest in free energy of the top and the two sides, with no tunnelling, diffusion or count of equivalent paths. Where two fragments meet, a constant is per site, and is to be multiplied by both coverages. The adsorbate's atoms vibrate harmonically on a rigid slab, with imaginary modes and those under 50 cm⁻¹ raised to that, which understates the entropy of what is loosely bound.", "°C": [200, 300, 400], "forward": {"rev-vdW-DF2_zero_point_change_to_the_top_eV": -0.15, "rev-vdW-DF2_prefactor_over_the_top_at_300_°C_per_s": "3.6e+12", "log10_rate_constant_per_s": {"rev-vdW-DF2": [0.2, 2.4, 4.0], "r²SCAN+rVV10": [-0.5, 1.9, 3.5], "optB88-vdW": [-0.4, 2.0, 3.6], "RPBE": [-0.8, 1.6, 3.3], "range": [1.0, 0.8, 0.7], "range_without_RPBE": [0.7, 0.5, 0.5]}}, "backward": {"rev-vdW-DF2_zero_point_change_to_the_top_eV": -0.04, "rev-vdW-DF2_prefactor_over_the_top_at_300_°C_per_s": "3.2e+13", "log10_rate_constant_per_s": {"rev-vdW-DF2": [4.9, 6.5, 7.6], "r²SCAN+rVV10": [2.7, 4.7, 6.0], "optB88-vdW": [5.8, 7.2, 8.2], "RPBE": [6.7, 7.9, 8.8], "range": [4.0, 3.2, 2.8], "range_without_RPBE": [3.1, 2.5, 2.2]}}}, "in_rev-vdW-DF2": {"apart": {"C2H5*": "C to 1 Si", "C2H4*": "C to 1 Si; C to 1 Ir", "H*": "H to 1 Ir"}, "along_the_path": {"before": {"eV_against_the_top_on_the_structures_mesh": -1.29, "parting_C4–H7_Å": 1.1, "bonded": "C to 1 Si"}, "top": {"eV_against_the_top_on_the_structures_mesh": 0.0, "parting_C4–H7_Å": 1.97, "bonded": "C to 1 Si; H to 1 Ir"}, "after": {"eV_against_the_top_on_the_structures_mesh": -0.9, "parting_C4–H7_Å": 3.58, "bonded": "C to 1 Si; C to 1 Ir; H to 1 Ir"}}, "at_the_top": {"bonds_to_the_slab_Å": {"C1–Si(s)": [2.11], "H7–Ir(s)": [1.63]}, "own_bonds_Å": {"C1–H2": 1.09, "C1–H3": 1.09, "C1–C4": 1.4, "C4–H5": 1.09, "C4–H6": 1.09}, "bader_charge_e": -0.25, "bader_charges_e": {"C1": -0.37, "H2": 0.06, "H3": 0.06, "C4": -0.05, "H5": 0.07, "H6": 0.06, "H7": -0.08}, "work_function_eV": {"clean": 4.95, "with_it": 4.51}, "d_band_centre_of_the_bonded_atoms_when_clean_eV": -2.08, "largest_move_of_a_slab_atom_Å": 0.18, "wavenumbers_cm-1": "142i 74 105 172 306 433 469 604 799 852 894 909 1190 1200 1403 1476 1878 3011 3048 3090 3149", "structure_Å": "C1 0.00 0.00 2.26; H2 -0.31 -1.04 2.37; H3 -0.75 0.74 2.58; C4 1.35 0.30 2.47; H5 2.11 -0.48 2.42; H6 1.68 1.30 2.76; H7 2.10 1.02 0.79; Si(s) -0.11 0.14 0.16; Ir(s) 1.88 1.30 -0.79"}}, "run_times": ["a search for a fragment's poses with the learned potential PET-MAD (103 atoms): 224 s on 16 vCPUs (AMD EPYC).", "a search for a step's saddles with the learned potential PET-MAD (103 atoms): 1,259 s on 16 vCPUs (AMD EPYC).", "rev-vdW-DF2 search for a saddle and its ends in our DFT code, with the learned potential PET-MAD choosing the steps (103 atoms): 4,661 s on 16 vCPUs (Intel Xeon).", "rev-vdW-DF2 relaxation of a slab in our DFT code (96 atoms): 55 s on 16 vCPUs (AMD EPYC).", "rev-vdW-DF2 single point on a slab in our DFT code, with a search for lower electronic states, 3 runs (96 to 103 atoms): 29 to 326 s each on 16 vCPUs (AMD EPYC).", "r²SCAN+rVV10 single point on a slab in our DFT code, with a search for lower electronic states, 2 runs (96 to 103 atoms): 116 to 198 s each on 16 vCPUs (AMD EPYC).", "optB88-vdW single point on a slab in our DFT code, with a search for lower electronic states, 2 runs (96 to 103 atoms): 31 to 44 s each on 16 vCPUs (AMD EPYC).", "RPBE single point on a slab in our DFT code, with a search for lower electronic states, 2 runs (96 to 103 atoms): 21 to 38 s each on 16 vCPUs (AMD EPYC).", "searches for saddles and their ends with a learned potential, and not DFT (103 atoms): 6 s on one shared H100.", "rev-vdW-DF2 force constants of an adsorbate by finite differences in our DFT code, 2 runs (103 atoms): 350 to 1,176 s each on 16 vCPUs (AMD EPYC, Intel Xeon)."]}